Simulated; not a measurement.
{"formula": "ZrAu3", "space_group": "Pmmn", "property": "plasma frequency and Fermi velocity", "method": {"name": "r²SCAN", "program": "The DFT code and BoltzTraP2 26.3.1", "known_error": "In our tests on 28 metals, its plasma frequencies missed the measured ones by 13% in the median and were mostly too high, most of all in the magnets Fe and FeSn, at 1.7 and 2.6 times the measured."}, "notes": ["BoltzTraP2 interpolated the bands from 1600 irreducible k-points. The sums over the Fermi surface are at 300 K, without spin–orbit coupling. The plasma frequency is Drude's, unscreened. All electrons are taken to have one mean free path λ, which isn't calculated. Correlations that make electrons heavier are left out."], "structure": {"origin_choice": 2, "cell": {"a": 4.841, "b": 6.13, "c": 4.923}, "sites": [["Zr", "2a", 0.25, 0.25, 0.1612], ["Au", "2b", 0.25, 0.75, 0.1601], ["Au", "4e", 0.25, 0.5032, 0.6647]], "relaxed_in": "r²SCAN", "starting_structure": "a calculated one from the Materials Project"}, "values": {"plasma_frequency_eV": 4.35, "rms_fermi_velocity_1e5_m_per_s": 5.25, "resistivity_times_mean_free_path_1e-16_ohm_m2": 14.2, "lowest_plasma_frequency_eV": 3.61, "highest_plasma_frequency_eV": 5.27, "resistivity_times_mean_free_path_along_best_axis_1e-16_ohm_m2": 9.65, "resistivity_times_mean_free_path_along_worst_axis_1e-16_ohm_m2": 20.2}, "ground_state": {"method": "r²SCAN", "program": "dft", "energy_above_hull_meV_per_atom": 0, "magnetic_order": "none"}, "notes_on_the_results": {"notes": ["The plasma frequency is 5.27 eV along b, 4.00 along a and 3.61 along c, with a root mean square of 4.35.", "The resistivity times λ is 9.65 × 10⁻¹⁶ Ω m² along b, 17.3 along a and 20.2 along c, with a harmonic mean of 14.2."]}, "run_times": {"this_property": ["r²SCAN single point with band energies (8 atoms, 300 k-points, bands at 96 k-points): 18 s on 4 vCPUs (AMD EPYC).", "r²SCAN single point with band energies, 7 runs (8 atoms, 300 k-points): from 11 s (bands at 320 k-points) to 22 s (bands at 800 k-points) on 16 vCPUs, summing to 1.8 min.", "BoltzTraP2, band interpolation and Boltzmann transport, 4 runs (8 atoms, 6 bands): from 5 s (96 irreducible k-points) to 15 s (1,600 irreducible k-points) on 4 vCPUs (Intel Xeon), summing to 33 s.", "Together these used 31 vCPU-minutes."]}}